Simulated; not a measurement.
{"material": "amorphous SiO₂/largely crystalline HfO₂ with an oxide layer of 75% Y and 25% Mg", "family": "dipole layers between amorphous silica and largely crystalline hafnia", "design": {"dopant": "Mg", "codopant": "Y", "share": 75}, "added_cations_1e14_per_cm2": {"Mg": 1.81, "Y": 5.44}, "method": "Learned potentials made this structure. NEP89 quenched the two films, and PET-MAD relaxed them, and then, with every mass set to 25 u, melted the middle of the stack at 5000 K, held it at 3200 K for 4.5 ps, cooled it to 1400 K in 9 ps and then to 100 K, and relaxed it. r²SCAN at 500 eV (PAW, Γ point, dipole correction) then relaxed it for up to 12 steps, towards 0.12 eV/Å. Atoms tagged 0 stayed where the potentials put them, and those tagged 2 moved as one body. The undoped stacks' and crystalline oxides' values were calculated beforehand in the DFT code, with the same PAW files. A threshold shift is the vacuum step of a blank, which is the same stack with a layer of HfO₂, less this stack's.", "check_against_measurements": "This method missed its check: for six elements, differences between mean shifts were 0.32 V off, where 0.25 was allowed and predicting no change gives 0.44. That supports a large change's direction, and not its size. The other quantities are unchecked. Measured with Y alone, in other stacks: −0.14 V for 0.1 nm of its oxide, and −0.22 V for 0.7 nm (Zheng et al., IEEE Transactions on Electron Devices, 2022).", "limits": "There is no silicon channel, gate metal or fixed charge, and the layer was put at the interface by hand. The potentials have no explicit long-range electrostatics. PET-MAD's energies favour large dipoles more than r²SCAN's do, so it probably exaggerates differences between layers. The slab's free faces can set its gap. The melt's height is fixed by an assumed volume for each oxide, which the added thickness mostly repeats.", "note": "This is one small glass. Its step scatters from glass to glass by 0.6 to 1.2 V, depending on the layer, so only the mean of many is a prediction. A state's shares are as the DFT code divides it among the atoms, and another division would give other shares.", "zero_of_the_shifts": "The blank only adds HfO₂ to HfO₂, which should shift nothing, yet its vacuum step lies 0.26 ± 0.05 V from that of the stack with no layer, for an unknown cause. So the zero of these shifts is unsure by about that much, and those from the blank were mostly more negative than the measured ones.", "threshold_shift_of_all_cells_V": {"mean": -0.417, "standard_error": 0.074, "cells": 127, "mean_from_the_stack_with_no_layer": -0.151}, "r2SCAN": {"vacuum_step_hafnia_less_silica_eV": -2.332, "slab_gap_eV": 3.793, "highest_filled_state_shares": {"O": 0.95, "Si": 0.04, "Hf": 0.01, "Mg": 0.0, "Y": 0.01}, "lowest_empty_state_shares": {"O": 0.4, "Si": 0.0, "Hf": 0.6, "Mg": 0.0, "Y": 0.0}, "threshold_shift_V": 1.356, "largest_force_left_eV_per_angstrom": 0.077, "dopants": {"Mg": {"effective_coordination_number": 4.43, "oxygen_bond_angstrom": 2.05, "share_of_its_oxygens_on_Si": 0.11, "share_of_its_oxygens_on_Hf": 0.89}, "Y": {"effective_coordination_number": 5.17, "oxygen_bond_angstrom": 2.256, "share_of_its_oxygens_on_Si": 0.48, "share_of_its_oxygens_on_Hf": 0.63}}, "Si_O_Si_bridges": 42, "oxygens_on_one_Si": 12, "O_O_bonds": 0}, "structure_from_the_learned_potentials": {"cell_angstrom": [10.5, 10.5, 29.0], "elements": "O O O O O O Si O Si Si Si O O O O O Si Si Si O O O O O O Si Si Si O O O Si O O O O Si O O O O Si O O O O Si Si O O Si Si O O Si O O O O O Si Si Si Si O O O Si O O O Si O O Hf O O Hf O Hf O O O Hf O Hf O O O O Hf O Hf Hf Hf Hf O O O O O O Hf O O O Hf O Hf O O O O Hf O O Hf Hf O O O Hf O O Hf O Hf O O O Hf Hf O O O Hf Hf O O O O Hf O O Mg Y Y Y O O O O O O Mg O O O Y Y O Y O", "tags": "1011100110110100010100100110001000010111100100001000111100111110010101012111221222212211122121112112112221111211222212122112211221112212211122211111111111111111111", "positions_angstrom": [[7.77, 4.685, 11.298], [5.072, 6.774, 6.518], [5.709, 4.168, 9.571], [9.51, 2.768, 11.91], [0.867, 8.066, 12.008], [7.881, 7.636, 6.181], [1.552, 8.604, 6.524], [9.376, 8.303, 10.348], [4.466, 5.221, 9.722], [4.148, 9.952, 6.356], [8.289, 9.358, 10.94], [5.323, 6.562, 10.269], [2.979, 3.093, 6.426], [8.578, 5.294, 15.47], [3.766, 5.393, 8.248], [9.77, 1.144, 8.613], [4.413, 2.364, 6.657], [5.171, 0.265, 13.832], [8.202, 1.289, 9.017], [3.556, 5.03, 10.994], [1.189, 4.68, 8.007], [5.832, 3.13, 6.349], [4.877, 9.025, 9.995], [2.469, 7.542, 7.388], [9.342, 5.638, 5.46], [9.799, 4.538, 14.614], [4.252, 9.902, 11.179], [9.357, 4.074, 5.907], [6.7, 7.83, 8.373], [0.802, 9.751, 7.387], [1.041, 6.93, 9.665], [0.252, 5.694, 8.868], [4.373, 0.968, 5.809], [9.897, 6.681, 7.868], [2.63, 5.498, 5.925], [7.047, 8.299, 11.068], [3.447, 0.871, 8.81], [4.582, 1.796, 13.887], [0.906, 9.738, 9.899], [7.692, 2.502, 9.909], [9.828, 5.014, 13.044], [7.42, 2.819, 6.629], [1.883, 1.278, 8.627], [4.577, 4.438, 13.69], [0.444, 3.66, 5.819], [4.423, 2.023, 8.245], [1.805, 4.212, 6.55], [0.62, 0.262, 8.626], [6.712, 0.203, 14.332], [3.784, 10.035, 7.949], [9.432, 7.019, 6.328], [6.34, 7.835, 6.795], [5.931, 2.874, 11.861], [10.089, 4.88, 10.16], [6.058, 7.944, 9.86], [2.699, 7.114, 13.775], [8.34, 2.939, 5.221], [7.462, 1.465, 7.562], [3.248, 8.951, 12.044], [3.618, 0.658, 10.407], [5.422, 3.123, 13.41], [9.373, 4.323, 11.559], [2.051, 8.438, 13.03], [3.541, 6.37, 6.973], [8.438, 3.956, 7.305], [7.81, 10.4, 9.747], [2.795, 9.296, 5.651], [6.757, 3.582, 10.648], [5.598, 9.187, 6.231], [8.726, 10.151, 12.242], [0.24, 7.899, 5.784], [0.474, 8.243, 10.434], [7.844, 3.131, 21.761], [0.746, 9.396, 19.421], [2.462, 6.489, 19.561], [3.635, 10.229, 17.886], [7.843, 10.132, 21.762], [4.005, 1.377, 22.258], [1.557, 1.603, 18.986], [1.34, 6.626, 23.353], [7.888, 1.379, 23.718], [10.372, 6.628, 21.96], [10.371, 3.128, 21.962], [8.233, 3.104, 19.633], [2.635, 4.877, 23.73], [1.34, 3.126, 23.354], [6.458, 1.324, 16.866], [3.882, 1.339, 20.152], [8.628, 10.053, 17.836], [7.887, 4.879, 23.716], [6.594, 3.126, 23.348], [3.498, 8.365, 19.952], [9.257, 4.877, 22.246], [2.747, 3.134, 19.492], [5.202, 1.257, 18.44], [7.864, 10.301, 19.687], [0.194, 1.377, 23.774], [1.449, 1.914, 15.948], [9.173, 1.315, 20.156], [5.448, 1.376, 23.779], [6.064, 8.441, 16.605], [3.463, 6.783, 17.745], [1.34, 10.126, 23.354], [0.193, 4.878, 23.776], [2.594, 6.63, 21.772], [9.135, 0.46, 15.277], [7.04, 6.806, 15.571], [9.187, 4.898, 20.092], [7.392, 10.014, 16.093], [10.37, 10.126, 21.963], [0.529, 10.042, 16.795], [1.714, 4.615, 18.601], [5.118, 10.127, 21.966], [6.594, 6.626, 23.347], [2.635, 1.38, 23.731], [5.447, 8.376, 23.779], [4.859, 8.338, 18.251], [9.258, 1.377, 22.246], [6.743, 1.685, 19.604], [2.592, 3.131, 21.771], [7.845, 6.631, 21.761], [7.774, 6.438, 19.605], [6.029, 5.313, 16.547], [2.635, 8.379, 23.728], [4.007, 8.376, 22.257], [8.689, 8.388, 20.021], [10.179, 8.476, 18.064], [5.447, 4.876, 23.779], [7.886, 8.378, 23.716], [0.635, 7.433, 16.511], [2.376, 10.355, 19.618], [10.244, 1.51, 16.62], [0.193, 8.376, 23.776], [5.118, 3.127, 21.966], [8.704, 6.81, 17.906], [6.594, 10.126, 23.348], [9.258, 8.377, 22.246], [0.612, 6.86, 19.065], [5.989, 9.826, 19.057], [6.939, 4.485, 18.978], [5.119, 6.626, 21.965], [4.005, 4.876, 22.258], [2.592, 10.133, 21.772], [3.796, 4.954, 20.108], [5.146, 5.046, 18.37], [7.25, 3.528, 16.252], [2.261, 6.319, 15.764], [8.467, 1.516, 13.333], [5.903, 6.918, 19.134], [9.454, 2.963, 14.983], [5.327, 10.387, 12.259], [8.443, 8.377, 15.486], [4.297, 3.068, 18.176], [6.846, 3.044, 14.215], [10.21, 9.122, 15.086], [6.115, 6.89, 13.947], [1.432, 9.399, 14.182], [4.21, 9.882, 14.737], [4.508, 6.253, 12.603], [2.511, 0.087, 15.827], [0.644, 4.907, 15.488], [10.279, 5.247, 17.69], [9.171, 3.058, 17.747]]}, "structure_after_r2SCAN": {"cell_angstrom": [10.5, 10.5, 29.0], "elements": "O O O O O O Si O Si Si Si O O O O O Si Si Si O O O O O O Si Si Si O O O Si O O O O Si O O O O Si O O O O Si Si O O Si Si O O Si O O O O O Si Si Si Si O O O Si O O O Si O O Hf O O Hf O Hf O O O Hf O Hf O O O O Hf O Hf Hf Hf Hf O O O O O O Hf O O O Hf O Hf O O O O Hf O O Hf Hf O O O Hf O O Hf O Hf O O O Hf Hf O O O Hf Hf O O O O Hf O O Mg Y Y Y O O O O O O Mg O O O Y Y O Y O", "tags": "1011100110110100010100100110001000010111100100001000111100111110010101012111221222212211122121112112112221111211222212122112211221112212211122211111111111111111111", "positions_angstrom": [[7.776, 4.618, 11.317], [5.072, 6.774, 6.518], [5.812, 4.245, 9.461], [9.667, 2.792, 11.756], [0.953, 8.08, 11.976], [7.881, 7.636, 6.181], [1.552, 8.604, 6.524], [9.41, 8.251, 10.339], [4.515, 5.224, 9.682], [4.148, 9.952, 6.356], [8.335, 9.337, 10.895], [5.295, 6.61, 10.249], [2.979, 3.093, 6.426], [8.771, 5.478, 15.249], [3.766, 5.393, 8.248], [9.77, 1.144, 8.613], [4.413, 2.364, 6.657], [5.317, 0.282, 13.722], [8.202, 1.289, 9.017], [3.656, 4.945, 10.972], [1.189, 4.68, 8.007], [5.832, 3.13, 6.349], [5.015, 9.127, 9.89], [2.469, 7.542, 7.388], [9.342, 5.638, 5.46], [9.96, 4.668, 14.415], [4.351, 9.924, 11.095], [9.357, 4.074, 5.907], [6.7, 7.83, 8.373], [0.802, 9.751, 7.387], [1.072, 6.903, 9.667], [0.252, 5.694, 8.868], [4.373, 0.968, 5.809], [9.897, 6.681, 7.868], [2.63, 5.498, 5.925], [7.092, 8.286, 11.064], [3.447, 0.871, 8.81], [4.634, 1.786, 13.886], [0.908, 9.734, 9.891], [7.639, 2.419, 9.987], [9.934, 5.1, 12.85], [7.42, 2.819, 6.629], [1.883, 1.278, 8.627], [4.559, 4.466, 13.749], [0.444, 3.66, 5.819], [4.423, 2.023, 8.245], [1.805, 4.212, 6.55], [0.62, 0.262, 8.626], [6.868, 0.303, 14.156], [3.784, 10.035, 7.949], [9.432, 7.019, 6.328], [6.34, 7.835, 6.795], [5.754, 2.979, 11.766], [10.021, 4.887, 10.061], [6.099, 7.957, 9.852], [2.812, 7.15, 13.68], [8.34, 2.939, 5.221], [7.462, 1.465, 7.562], [3.426, 8.853, 11.898], [3.606, 0.657, 10.402], [5.399, 3.167, 13.361], [9.408, 4.332, 11.463], [2.208, 8.466, 12.902], [3.541, 6.37, 6.973], [8.438, 3.956, 7.305], [7.846, 10.358, 9.695], [2.795, 9.296, 5.651], [6.726, 3.59, 10.616], [5.598, 9.187, 6.231], [8.827, 10.17, 12.152], [0.24, 7.899, 5.784], [0.508, 8.23, 10.412], [8.132, 3.455, 21.422], [1.088, 9.627, 19.114], [2.743, 6.823, 19.243], [3.907, 10.532, 17.572], [8.131, 10.456, 21.423], [4.293, 1.702, 21.919], [1.83, 1.916, 18.686], [1.628, 6.951, 23.014], [8.175, 1.704, 23.38], [10.66, 6.953, 21.621], [10.659, 3.452, 21.623], [8.481, 3.4, 19.314], [2.922, 5.201, 23.391], [1.628, 3.451, 23.015], [6.764, 1.546, 16.585], [4.168, 1.67, 19.818], [8.963, 10.342, 17.541], [8.175, 5.203, 23.378], [6.882, 3.45, 23.009], [3.801, 8.678, 19.646], [9.545, 5.202, 21.907], [3.043, 3.449, 19.103], [5.477, 1.517, 18.111], [8.151, 10.607, 19.363], [0.482, 1.701, 23.435], [1.602, 2.145, 15.644], [9.454, 1.625, 19.827], [5.735, 1.7, 23.44], [6.344, 8.628, 16.308], [3.739, 7.105, 17.442], [1.628, 10.45, 23.015], [0.481, 5.202, 23.437], [2.881, 6.954, 21.433], [9.369, 0.595, 14.98], [7.256, 6.989, 15.268], [9.469, 5.194, 19.753], [7.676, 10.166, 15.866], [10.658, 10.451, 21.624], [0.799, 10.231, 16.484], [2.075, 4.941, 18.107], [5.406, 10.451, 21.628], [6.882, 6.95, 23.008], [2.922, 1.704, 23.392], [5.735, 8.7, 23.44], [5.115, 8.63, 17.912], [9.545, 1.702, 21.907], [7.008, 1.973, 19.291], [2.88, 3.456, 21.432], [8.132, 6.955, 21.422], [8.021, 6.74, 19.294], [6.25, 5.55, 16.279], [2.923, 8.703, 23.389], [4.294, 8.701, 21.918], [8.985, 8.7, 19.71], [10.489, 8.707, 17.771], [5.735, 5.201, 23.44], [8.174, 8.702, 23.377], [0.896, 7.546, 16.285], [2.658, 10.669, 19.294], [10.426, 1.71, 16.33], [0.481, 8.7, 23.437], [5.406, 3.451, 21.628], [8.954, 7.106, 17.616], [6.882, 10.45, 23.009], [9.546, 8.701, 21.907], [0.87, 7.092, 18.832], [6.3, 10.106, 18.688], [7.188, 4.801, 18.712], [5.406, 6.95, 21.626], [4.293, 5.201, 21.919], [2.88, 10.457, 21.433], [4.053, 5.26, 19.773], [5.416, 5.363, 18.083], [7.426, 3.728, 15.988], [2.516, 6.301, 15.639], [8.569, 1.595, 13.124], [6.16, 7.231, 18.829], [9.534, 3.112, 14.768], [5.423, 10.476, 12.141], [8.69, 8.541, 15.197], [4.604, 3.351, 17.823], [6.896, 3.116, 14.017], [10.431, 9.295, 14.758], [6.276, 6.947, 13.676], [1.681, 9.576, 13.94], [4.411, 9.834, 14.609], [4.562, 6.241, 12.527], [2.73, 0.34, 15.495], [0.804, 5.01, 15.266], [10.487, 5.501, 17.429], [9.405, 3.302, 17.461]]}, "run_times": ["melt and quench of 2 cells with the learned potential PET-MAD, 64 runs (163 atoms): 2,088 to 6,359 s each on 4 vCPUs (AMD EPYC, Intel Xeon).", "r²SCAN relaxation, 127 runs (163 atoms): 118 to 863 s each on 16 vCPUs (AMD EPYC, Intel Xeon).", "HSE06 single point, 4 runs (163 atoms): 732 to 803 s each on 16 vCPUs (AMD EPYC, Intel Xeon)."]}